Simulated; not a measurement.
{"formula": "La2MnZn3Ge4", "space_group": "P-4m2", "property": "orbital make-up of the electronic states", "method": {"name": "r²SCAN, with Löwdin's projections of the states", "program": "our DFT code", "known_error": "In our tests on 61 crystals, our DFT code and VASP agreed within 0.05 eV on a centre and 1 point on a share nine times in ten, but another choice of orbitals often changes a share by 10 to 60% of itself, and typically moves a centre by 0.1 eV, or by 0.3 for an early metal's d and 0.7 for a metal's p."}, "notes": ["Our DFT code projects the states on free atoms' orbitals, made orthogonal by Löwdin's method, and our own script averages over energy, so counts and shares are approximate.", "A shell's centre is the mean energy of the middle 80% of its filled states, over all its element's atoms, and its marks are the means around their 10% and 90% points. Its count includes its share of the bonds, so a formally empty shell has one too.", "In our tests against measurement (in arXiv:1505.05245 and arXiv:2007.11150), r²SCAN put the d states of Zn and Cd 1.6 to 3.2 eV too high.", "Energies are from the Fermi level, and states are counted down to −12 eV, or −17 for La 5d, Zn 3d, Ge 4s and Ge 4p. A shell may have gaps between its marks, so its centre is a mean and needn't be a level. Weight in a distant band can pull a mark far out, and the centre too.", "Densities of states are of both spins, and are converged to about 5%, except beside narrow peaks and in dips. Those at the Fermi level are averaged over about 0.1 eV, so beside a steep edge they take in its tail.", "The rest of the states lies in shells that aren't named, such as most elements' outer s, or in no orbital, as between the atoms. Most metals' empty p shells aren't projected on, so their neighbours' counts and shares take in part of that weight.", "The d shell of La is wide enough to take in part of the neighbours' states, so its weight in the filled states and at the Fermi level can be too high.", "The f shell of La is empty in the free atom, so its count is mixed in from other states, and its weight in the filled states and at the Fermi level depends much on the projection.", "The remaining notes are on the crystal's structure and ground state.", "r²SCAN can give a metal moments that are too large, or that the real one lacks, and can choose the wrong order."], "caution": "The crystal's structure or ground state is in some doubt; see the notes after the results.", "structure": {"cell": {"a": 4.399, "c": 10.26}, "sites": [["La", "2g", 0, 0.5, 0.2601], ["Mn", "1a", 0, 0, 0], ["Zn", "1b", 0.5, 0.5, 0], ["Zn", "2g", 0, 0.5, 0.6253], ["Ge", "1c", 0.5, 0.5, 0.5], ["Ge", "1d", 0, 0, 0.5], ["Ge", "2g", 0, 0.5, 0.8662]], "relaxed_in": "r²SCAN", "starting_structure": "a calculated one from the Alexandria database"}, "values": {"filled_shells": {"La 5d": {"electrons_per_atom": 2.3, "centre_eV": -3.22, "lower_mark_eV": -8.8, "upper_mark_eV": -0.7}, "La 4f": {"electrons_per_atom": 0.2, "centre_eV": -1.96, "lower_mark_eV": -5.7, "upper_mark_eV": -0.3}, "Mn 3d": {"electrons_per_atom": 5.6, "centre_eV": -3.38, "lower_mark_eV": -4.5, "upper_mark_eV": -1.4}, "Zn 3d": {"electrons_per_atom": 9.9, "centre_eV": -8.21, "lower_mark_eV": -8.6, "upper_mark_eV": -7.8}, "Ge 4s": {"electrons_per_atom": 1.5, "centre_eV": -9.08, "lower_mark_eV": -11.1, "upper_mark_eV": -4.0}, "Ge 4p": {"electrons_per_atom": 3.4, "centre_eV": -3.37, "lower_mark_eV": -7.0, "upper_mark_eV": -1.3}}, "states_at_the_fermi_level_per_eV_per_atom": 0.38, "mean_states_per_eV_per_atom_in_ranges_from_the_fermi_level": {"−1.5 to 0 eV": 0.28, "−0.3 to 0 eV": 0.27, "0 to 0.3 eV": 0.49, "0 to 1.5 eV": 0.83}, "shares_at_the_fermi_level_percent": {"La 5d": 38, "Mn 3d": 20, "Ge 4p": 16, "La 4f": 6, "Ge 4s": 3, "Zn 3d": 1, "the rest": 16}, "states_at_the_fermi_level_per_eV_per_atom_of_its_element": {"La 5d": 0.72, "La 4f": 0.12, "Mn 3d": 0.76, "Zn 3d": 0.01, "Ge 4s": 0.032, "Ge 4p": 0.15}}, "ground_state": {"method": "r²SCAN", "program": "our DFT code", "energy_above_hull_meV_per_atom": 38, "magnetic_order": "antiferromagnetic"}, "notes_on_the_results": {"notes": ["Within 1.5 eV of the Fermi level the density of states, per eV and atom and averaged over about 0.1 eV, is highest (2.38) at the upper end of that range. Within 1.5 eV of the Fermi level it is lowest (0.13) at −0.55 eV.", "The remaining notes are on the crystal's structure and ground state.", "Against the structure on which the magnetic orders were first compared, the lowest one's relaxation strains the crystal by up to 1.9%."]}, "run_times": {"this_property": ["Our DFT code, r²SCAN single point with density of states (20 atoms, 6×6×6 k-mesh, 11×11×11 k-mesh for the density of states, spin-polarised): 2.2 min on 16 vCPUs (AMD EPYC)."]}}